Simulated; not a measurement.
{"formula": "C2H6N2O2", "space_group": "P2_1/c", "property": "relaxed structure and formation energy", "method": {"name": "r²SCAN+rVV10", "program": "dft", "known_error": "On molecular and organic crystals with hydrogen in our tests, none with a Hubbard U, it put 14 formation energies 0.1 eV per atom below their measured enthalpies, and made volumes 5% too small, on average. Its competing phases and elements may have used any of our builds. Put on one zero, their energies agreed within 0.13 meV per atom in nine of ten, but about one magnetic run in fifty ended in another state."}, "notes": ["The hull is built from a list of measured and predicted phases of these elements, in the same method. Most of those were relaxed by a learned potential and then loosely by DFT, which in a few left the potential's cell as it was.", "The formation energy leaves out zero-point energy, which matters with so much hydrogen, and in our tests those of compounds rich in N–H bonds lay 0.06 to 0.19 eV per atom below their measured enthalpies.", "The cohesive energy is relative to free atoms, and not to free molecules.", "An organic compound can lie far above the hull and still keep, since its bonds change only over high barriers.", "The groups are judged by their atoms' distances, and leave out bonds to metals.", "A label such as C1 counts that element's sites, in the structure's order.", "The formation energy is relative to graphite, H₂ molecules, O₂ molecules and N₂ molecules.", "In a crystal of molecules, the gap in r²SCAN+rVV10 was typically 35 to 45% narrower than by G₀W₀ in our tests."], "structure": {"cell": {"a": 7.229, "b": 6.873, "c": 9.764, "beta": 125.3}, "sites": [["C", "4e", 0.1923, 0.1139, 0.3269], ["C", "4e", 0.2023, 0.627, 0.2701], ["H", "4e", 0.0707, 0.6074, 0.4171], ["H", "4e", 0.1736, 0.7436, 0.1841], ["H", "4e", 0.2086, 0.4897, 0.2168], ["H", "4e", 0.2638, 0.1904, 0.0708], ["H", "4e", 0.3642, 0.6514, 0.3901], ["H", "4e", 0.4923, 0.0356, 0.3715], ["O", "4e", 0.2604, 0.0662, 0.1216], ["O", "4e", 0.2638, 0.1124, 0.4789], ["N", "4e", 0.0267, 0.6262, 0.299], ["N", "4e", 0.3472, 0.1129, 0.2886]], "relaxed_in": "r²SCAN+rVV10", "before_relaxation": {"source": "a measured one from the Crystallography Open Database", "space_group": "P2_1/c", "cell": {"a": 7.316, "b": 7.081, "c": 9.855, "beta": 125.32}, "sites": [["C", "4e", 0.1939, 0.1126, 0.3283], ["C", "4e", 0.196, 0.6186, 0.2659], ["H", "4e", 0.057, 0.607, 0.392], ["H", "4e", 0.191, 0.729, 0.207], ["H", "4e", 0.195, 0.522, 0.209], ["H", "4e", 0.267, 0.171, 0.08], ["H", "4e", 0.323, 0.629, 0.357], ["H", "4e", 0.466, 0.051, 0.354], ["O", "4e", 0.2564, 0.0727, 0.1208], ["O", "4e", 0.2674, 0.1113, 0.4793], ["N", "4e", 0.0231, 0.6188, 0.2955], ["N", "4e", 0.346, 0.1166, 0.289]]}}, "values": {"formation_energy_eV_per_atom": -0.413, "energy_above_hull_meV_per_atom": 257, "cohesive_energy_eV_per_atom": 4.14, "band_gap_eV": 5.3, "gap_is_direct": true, "least_direct_gap_eV": 5.3, "density_g_per_cm3": 1.51, "volume_Å3_per_atom": 8.25, "magnetic_order": "none", "covalent_groups_of_non_metals_per_formula_unit": {"C2H6N2O2": 1}, "dimensions_of_bonding": 0, "is_polar": false, "nearest_neighbours_Å": {"H–O": 0.99, "H–N": 1.01, "C–H": 1.09, "C–O": 1.26}, "neighbours": {"C1": "1 O at 1.26 Å and 2 N at 1.33 and 1.37 Å", "C2": "3 H at 1.09 Å and 1 N at 1.45 Å", "H1": "1 N at 1.01 Å, facing 1 O at 2.03 Å (N–H···O 142°)", "H2, H3 and H5": "1 C at 1.09 Å", "H4": "1 O at 0.99 Å, facing 1 O at 1.63 Å (O–H···O 177°)", "H6": "1 N at 1.03 Å, facing 1 O at 1.82 Å (N–H···O 176°)", "O1": "1 H at 0.99 Å and 1 N at 1.40 Å", "O2": "1 C at 1.26 Å", "N1": "1 H at 1.01 Å and 2 C at 1.33 and 1.45 Å (C–N–C 122°)", "N2": "1 H at 1.03 Å, 1 C at 1.37 Å and 1 O at 1.40 Å (C–N–O 116°)"}, "lowest_mixture_of_other_formulas": [{"formula": "NH4CH2O2N", "space_group": "Ibam", "share_of_atoms": 0.917, "formation_energy_eV_per_atom": -0.731, "structure_is_from": "the Materials Project"}, {"formula": "C", "share_of_atoms": 0.083}], "energy_above_that_mixture_meV_per_atom": 257}, "measured": ["Measured at 110 K: a = 7.316 Å, b = 7.081 Å, c = 9.855 Å and β = 125.32° (Nielsen et al., Acta Crystallographica C, 1993; COD 2001741). The relaxed volume is 5.0% smaller. In the measured cell, the relaxed fractional coordinates put every atom but H within 0.08 Å of its measured place, and every H within 0.33 Å. A measured place of H is often rough, above all where it was found with X-rays, which hardly see H and put it too near the atom that it is bonded to.", "Measured: volume 8.68 Å³/atom (110 K, diffraction)."], "notes_on_the_results": {"notes": ["DFT reaches this structure both by itself and after a learned potential has taken the relaxation's first steps. No distortion of lower symmetry was looked for, except any that an order of spins or orbitals brings, so the crystal may be unstable against one.", "The strongest bonds, judged by their lengths, form separate C₂H₆O₂N₂ groups, and the shortest contact between those is H–O at 1.63 Å. Between atoms other than H it is O–O at 2.62 Å.", "Learned potentials relaxed some other structures of this formula and put them higher, and DFT didn't calculate them. The nearest is in space group P-1, and is estimated to lie about 60 meV per atom higher.", "The relaxed crystal is itself among the listed phases, and the Materials Project or the COD lists a sample in its space group.", "No moments survive from a start with parallel spins.", "The band gap is direct, at the zone-boundary point k = (0.5, 0, 0). Here k is in the reciprocal axes of the conventional cell."]}, "run_times": {"relaxation_and_ground_state": ["The learned potential PET-MAD, first guess at the structure, which DFT may not use (48 atoms): 23 s on 4 vCPUs (AMD EPYC).", "r²SCAN+rVV10 single point, 2 runs (48 atoms, 24 k-points, spin-polarised): 11 to 21 s each on 16 vCPUs (Intel Xeon).", "r²SCAN+rVV10 relaxation, 4 runs (48 atoms): from 9 s (120 k-points, 2 steps) to 26 s (24 k-points, 16 steps) on 16 vCPUs, summing to 80 s.", "r²SCAN+rVV10 single point with band energies, 3 runs (48 atoms, 24 k-points): from 11 s (bands at 17 k-points) to 16 s (bands at 75 k-points) on 16 vCPUs (Intel Xeon), summing to 38 s.", "Together these used 42 vCPU-minutes."]}}